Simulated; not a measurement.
{"series": "On LaCl₃(10-10), one La atom takes one I after another", "what_changes": "their number", "about": "These values are gathered from the members' own records, and the series may have further members that aren't given here. A pair of members is compared in the methods that have both. The methods disagree on it if two put it in opposite orders, each by more than any stated margin, and it's otherwise too close to tell if one is within that margin. Signs are counted likewise. A percentage is null where the mean size is within the margin. Agreement between methods doesn't show that they're right.", "quantities": [{"quantity": "the energy to take up the last ligand from its acid, in eV", "methods_and_checks": ["A model of a step in thermal atomic layer etching. Materials and reagents are varied systematically, so this pair needn't be a known or workable etch. Each value is the energy of its equation's right side less the left, so a large positive one is a very unfavourable step. What isn't in square brackets is a gas. Each gas is the one written molecule, though some would condense or form dimers, as those of Al and Ga do strongly. Plane-wave PAW DFT, with no zero-point terms. Learned potentials proposed the structures, r²SCAN+rVV10 converged them, and any other method is a single point on those. RPBE has no dispersion term, so can put a state that dispersion binds, as it does a large adsorbed molecule, far too high. This sort missed our check against the temperatures at which chlorosilanes and TiCl₄ begin to etch fluoride powders, which tests only an order. Over 17 cases, the energy of an atom's whole removal from one flat face in r²SCAN+rVV10 put 28 of 38 like pairs (74%) in the measured order, where the mark was 75% and chance gives 50%. Those cases rest on seven slabs, and no other ligand or sort of surface was tested. With two or more ligands on the atom, one search alone can miss a far lower form. "], "members": [{"member": "1", "note": "[surface] + HI → [La with 1 I] + HCl.", "r²SCAN+rVV10": -0.05, "HSE06-D3(BJ)": -0.18, "rev-vdW-DF2": -0.02, "RPBE": 0.04, "ωB97M-V": -0.06}, {"member": "2", "note": "[La with 1 I] + HI → [La with 2 I] + HCl.", "r²SCAN+rVV10": -0.04, "HSE06-D3(BJ)": -0.18, "rev-vdW-DF2": 0.0, "RPBE": 0.05, "ωB97M-V": -0.05}, {"member": "3", "note": "[La with 2 I] + HI → [La with 3 I] + HCl. By a learned potential, the surface with 3 I on its La atom and 3 Cl fewer is metastable by about 0.2 eV.", "r²SCAN+rVV10": 0.16, "HSE06-D3(BJ)": -0.04, "rev-vdW-DF2": 0.18, "RPBE": 0.31, "ωB97M-V": 0.14}], "agreement": {"margin": 0.03, "all methods but RPBE": {"on_each_member's_sign": {"agree": 0, "disagree": 1, "too_close_to_tell": 2}, "on_each_pair's_order": {"agree": 2, "disagree": 0, "too_close_to_tell": 1}}, "all methods": {"on_each_member's_sign": {"agree": 0, "disagree": 3}, "on_each_pair's_order": {"agree": 2, "disagree": 0, "too_close_to_tell": 1}}, "HSE06-D3(BJ) against r²SCAN+rVV10": {"on_each_member's_sign": {"agree": 2, "disagree": 1}, "on_each_pair's_order": {"agree": 2, "disagree": 0, "too_close_to_tell": 1}, "mean_difference": -0.157, "mean_absolute_difference_as_percent_of_the_mean_size": 188.0, "mean_absolute_difference_in_changes_between_members_as_percent_of_their_mean_size": 33.3}, "rev-vdW-DF2 against r²SCAN+rVV10": {"on_each_member's_sign": {"agree": 1, "disagree": 0, "too_close_to_tell": 2}, "on_each_pair's_order": {"agree": 2, "disagree": 0, "too_close_to_tell": 1}, "mean_difference": 0.03, "mean_absolute_difference_as_percent_of_the_mean_size": 36.0, "mean_absolute_difference_in_changes_between_members_as_percent_of_their_mean_size": 9.5}, "ωB97M-V against r²SCAN+rVV10": {"on_each_member's_sign": {"agree": 3, "disagree": 0}, "on_each_pair's_order": {"agree": 2, "disagree": 0, "too_close_to_tell": 1}, "mean_difference": -0.0133, "mean_absolute_difference_as_percent_of_the_mean_size": 16.0, "mean_absolute_difference_in_changes_between_members_as_percent_of_their_mean_size": 4.8}, "RPBE against r²SCAN+rVV10": {"on_each_member's_sign": {"agree": 1, "disagree": 2}, "on_each_pair's_order": {"agree": 2, "disagree": 0, "too_close_to_tell": 1}, "mean_difference": 0.11, "mean_absolute_difference_as_percent_of_the_mean_size": 132.0, "mean_absolute_difference_in_changes_between_members_as_percent_of_their_mean_size": 28.6}}}, {"quantity": "the energy for the atom to leave with its ligands, in eV", "methods_and_checks": ["A model of a step in thermal atomic layer etching. Materials and reagents are varied systematically, so this pair needn't be a known or workable etch. Each value is the energy of its equation's right side less the left, so a large positive one is a very unfavourable step. What isn't in square brackets is a gas. Each gas is the one written molecule, though some would condense or form dimers, as those of Al and Ga do strongly. Plane-wave PAW DFT, with no zero-point terms. Learned potentials proposed the structures, r²SCAN+rVV10 converged them, and any other method is a single point on those. RPBE has no dispersion term, so can put a state that dispersion binds, as it does a large adsorbed molecule, far too high. This sort missed our check against the temperatures at which chlorosilanes and TiCl₄ begin to etch fluoride powders, which tests only an order. Over 17 cases, the energy of an atom's whole removal from one flat face in r²SCAN+rVV10 put 28 of 38 like pairs (74%) in the measured order, where the mark was 75% and chance gives 50%. Those cases rest on seven slabs, and no other ligand or sort of surface was tested. With two or more ligands on the atom, one search alone can miss a far lower form. "], "members": [{"member": "1", "note": "[La with 1 I] → [vacancy] + LaCl₂I.", "r²SCAN+rVV10": 5.0, "HSE06-D3(BJ)": 5.27, "rev-vdW-DF2": 4.58, "RPBE": 2.22, "ωB97M-V": 5.52}, {"member": "2", "note": "[La with 2 I] → [vacancy] + LaClI₂.", "r²SCAN+rVV10": 5.07, "HSE06-D3(BJ)": 5.44, "rev-vdW-DF2": 4.65, "RPBE": 2.22, "ωB97M-V": 5.62}, {"member": "3", "note": "[La with 3 I] → [vacancy] + LaI₃. By a learned potential, the surface with 3 I on its La atom and 3 Cl fewer is metastable by about 0.2 eV.", "r²SCAN+rVV10": 4.93, "HSE06-D3(BJ)": 5.47, "rev-vdW-DF2": 4.54, "RPBE": 1.96, "ωB97M-V": 5.53}], "agreement": {"margin": 0.03, "all methods but RPBE": {"on_each_member's_sign": {"agree": 3, "disagree": 0}, "on_each_pair's_order": {"agree": 1, "disagree": 1, "too_close_to_tell": 1}}, "all methods": {"on_each_member's_sign": {"agree": 3, "disagree": 0}, "on_each_pair's_order": {"agree": 0, "disagree": 1, "too_close_to_tell": 2}}, "HSE06-D3(BJ) against r²SCAN+rVV10": {"on_each_member's_sign": {"agree": 3, "disagree": 0}, "on_each_pair's_order": {"agree": 1, "disagree": 1, "too_close_to_tell": 1}, "mean_difference": 0.393, "mean_absolute_difference_as_percent_of_the_mean_size": 7.9, "mean_absolute_difference_in_changes_between_members_as_percent_of_their_mean_size": 192.9}, "rev-vdW-DF2 against r²SCAN+rVV10": {"on_each_member's_sign": {"agree": 3, "disagree": 0}, "on_each_pair's_order": {"agree": 3, "disagree": 0}, "mean_difference": -0.41, "mean_absolute_difference_as_percent_of_the_mean_size": 8.2, "mean_absolute_difference_in_changes_between_members_as_percent_of_their_mean_size": 21.4}, "ωB97M-V against r²SCAN+rVV10": {"on_each_member's_sign": {"agree": 3, "disagree": 0}, "on_each_pair's_order": {"agree": 2, "disagree": 0, "too_close_to_tell": 1}, "mean_difference": 0.557, "mean_absolute_difference_as_percent_of_the_mean_size": 11.1, "mean_absolute_difference_in_changes_between_members_as_percent_of_their_mean_size": 57.1}, "RPBE against r²SCAN+rVV10": {"on_each_member's_sign": {"agree": 3, "disagree": 0}, "on_each_pair's_order": {"agree": 2, "disagree": 0, "too_close_to_tell": 1}, "mean_difference": -2.87, "mean_absolute_difference_as_percent_of_the_mean_size": 57.3, "mean_absolute_difference_in_changes_between_members_as_percent_of_their_mean_size": 135.7}}}, {"quantity": "the energy of the whole removal from this site, in eV", "methods_and_checks": ["A model of a step in thermal atomic layer etching. Materials and reagents are varied systematically, so this pair needn't be a known or workable etch. Each value is the energy of its equation's right side less the left, so a large positive one is a very unfavourable step. What isn't in square brackets is a gas. Each gas is the one written molecule, though some would condense or form dimers, as those of Al and Ga do strongly. Plane-wave PAW DFT, with no zero-point terms. Learned potentials proposed the structures, r²SCAN+rVV10 converged them, and any other method is a single point on those. RPBE has no dispersion term, so can put a state that dispersion binds, as it does a large adsorbed molecule, far too high. This sort missed our check against the temperatures at which chlorosilanes and TiCl₄ begin to etch fluoride powders, which tests only an order. Over 17 cases, the energy of an atom's whole removal from one flat face in r²SCAN+rVV10 put 28 of 38 like pairs (74%) in the measured order, where the mark was 75% and chance gives 50%. Those cases rest on seven slabs, and no other ligand or sort of surface was tested. With two or more ligands on the atom, one search alone can miss a far lower form. "], "members": [{"member": "1", "note": "[surface] + HI → [vacancy] + LaCl₂I + HCl.", "r²SCAN+rVV10": 4.95, "HSE06-D3(BJ)": 5.08, "rev-vdW-DF2": 4.57, "RPBE": 2.25, "ωB97M-V": 5.47}, {"member": "2", "note": "[surface] + 2 HI → [vacancy] + LaClI₂ + 2 HCl.", "r²SCAN+rVV10": 4.97, "HSE06-D3(BJ)": 5.07, "rev-vdW-DF2": 4.63, "RPBE": 2.31, "ωB97M-V": 5.51}, {"member": "3", "note": "[surface] + 3 HI → [vacancy] + LaI₃ + 3 HCl.", "r²SCAN+rVV10": 5.0, "HSE06-D3(BJ)": 5.06, "rev-vdW-DF2": 4.7, "RPBE": 2.37, "ωB97M-V": 5.56}], "agreement": {"margin": 0.03, "all methods but RPBE": {"on_each_member's_sign": {"agree": 3, "disagree": 0}, "on_each_pair's_order": {"agree": 0, "disagree": 0, "too_close_to_tell": 3}}, "all methods": {"on_each_member's_sign": {"agree": 3, "disagree": 0}, "on_each_pair's_order": {"agree": 0, "disagree": 0, "too_close_to_tell": 3}}, "HSE06-D3(BJ) against r²SCAN+rVV10": {"on_each_member's_sign": {"agree": 3, "disagree": 0}, "on_each_pair's_order": {"agree": 0, "disagree": 0, "too_close_to_tell": 3}, "mean_difference": 0.0967, "mean_absolute_difference_as_percent_of_the_mean_size": 1.9, "mean_absolute_difference_in_changes_between_members_as_percent_of_their_mean_size": 140.0}, "rev-vdW-DF2 against r²SCAN+rVV10": {"on_each_member's_sign": {"agree": 3, "disagree": 0}, "on_each_pair's_order": {"agree": 1, "disagree": 0, "too_close_to_tell": 2}, "mean_difference": -0.34, "mean_absolute_difference_as_percent_of_the_mean_size": 6.8, "mean_absolute_difference_in_changes_between_members_as_percent_of_their_mean_size": 160.0}, "ωB97M-V against r²SCAN+rVV10": {"on_each_member's_sign": {"agree": 3, "disagree": 0}, "on_each_pair's_order": {"agree": 1, "disagree": 0, "too_close_to_tell": 2}, "mean_difference": 0.54, "mean_absolute_difference_as_percent_of_the_mean_size": 10.9, "mean_absolute_difference_in_changes_between_members_as_percent_of_their_mean_size": 80.0}, "RPBE against r²SCAN+rVV10": {"on_each_member's_sign": {"agree": 3, "disagree": 0}, "on_each_pair's_order": {"agree": 1, "disagree": 0, "too_close_to_tell": 2}, "mean_difference": -2.66, "mean_absolute_difference_as_percent_of_the_mean_size": 53.6, "mean_absolute_difference_in_changes_between_members_as_percent_of_their_mean_size": 140.0}}}, {"quantity": "the energy of the whole removal from the bulk crystal, in eV", "methods_and_checks": ["A model of a step in thermal atomic layer etching. Materials and reagents are varied systematically, so this pair needn't be a known or workable etch. Each value is the energy of its equation's right side less the left, so a large positive one is a very unfavourable step. What isn't in square brackets is a gas. Each gas is the one written molecule, though some would condense or form dimers, as those of Al and Ga do strongly. Plane-wave PAW DFT, with no zero-point terms. Learned potentials proposed the structures, r²SCAN+rVV10 converged them, and any other method is a single point on those. RPBE has no dispersion term, so can put a state that dispersion binds, as it does a large adsorbed molecule, far too high. This sort missed our check against the temperatures at which chlorosilanes and TiCl₄ begin to etch fluoride powders, which tests only an order. Over 17 cases, the energy of an atom's whole removal from one flat face in r²SCAN+rVV10 put 28 of 38 like pairs (74%) in the measured order, where the mark was 75% and chance gives 50%. Those cases rest on seven slabs, and no other ligand or sort of surface was tested. With two or more ligands on the atom, one search alone can miss a far lower form. "], "members": [{"member": "1", "note": "[La's share of the crystal] + HI → LaCl₂I + HCl.", "r²SCAN+rVV10": 3.51, "HSE06-D3(BJ)": 3.64, "rev-vdW-DF2": 3.24, "RPBE": 1.54, "ωB97M-V": 3.82}, {"member": "2", "note": "[La's share of the crystal] + 2 HI → LaClI₂ + 2 HCl.", "r²SCAN+rVV10": 3.53, "HSE06-D3(BJ)": 3.62, "rev-vdW-DF2": 3.31, "RPBE": 1.59, "ωB97M-V": 3.87}, {"member": "3", "note": "[La's share of the crystal] + 3 HI → LaI₃ + 3 HCl.", "r²SCAN+rVV10": 3.56, "HSE06-D3(BJ)": 3.61, "rev-vdW-DF2": 3.38, "RPBE": 1.65, "ωB97M-V": 3.91}], "agreement": {"margin": 0.03, "all methods but RPBE": {"on_each_member's_sign": {"agree": 3, "disagree": 0}, "on_each_pair's_order": {"agree": 0, "disagree": 0, "too_close_to_tell": 3}}, "all methods": {"on_each_member's_sign": {"agree": 3, "disagree": 0}, "on_each_pair's_order": {"agree": 0, "disagree": 0, "too_close_to_tell": 3}}, "HSE06-D3(BJ) against r²SCAN+rVV10": {"on_each_member's_sign": {"agree": 3, "disagree": 0}, "on_each_pair's_order": {"agree": 0, "disagree": 0, "too_close_to_tell": 3}, "mean_difference": 0.09, "mean_absolute_difference_as_percent_of_the_mean_size": 2.5, "mean_absolute_difference_in_changes_between_members_as_percent_of_their_mean_size": 160.0}, "rev-vdW-DF2 against r²SCAN+rVV10": {"on_each_member's_sign": {"agree": 3, "disagree": 0}, "on_each_pair's_order": {"agree": 1, "disagree": 0, "too_close_to_tell": 2}, "mean_difference": -0.223, "mean_absolute_difference_as_percent_of_the_mean_size": 6.3, "mean_absolute_difference_in_changes_between_members_as_percent_of_their_mean_size": 180.0}, "ωB97M-V against r²SCAN+rVV10": {"on_each_member's_sign": {"agree": 3, "disagree": 0}, "on_each_pair's_order": {"agree": 1, "disagree": 0, "too_close_to_tell": 2}, "mean_difference": 0.333, "mean_absolute_difference_as_percent_of_the_mean_size": 9.4, "mean_absolute_difference_in_changes_between_members_as_percent_of_their_mean_size": 80.0}, "RPBE against r²SCAN+rVV10": {"on_each_member's_sign": {"agree": 3, "disagree": 0}, "on_each_pair's_order": {"agree": 1, "disagree": 0, "too_close_to_tell": 2}, "mean_difference": -1.94, "mean_absolute_difference_as_percent_of_the_mean_size": 54.9, "mean_absolute_difference_in_changes_between_members_as_percent_of_their_mean_size": 120.0}}}]}